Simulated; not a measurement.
{"formula": "Mg3AgAu6", "space_group": "P2_1/m", "property": "Bader charges", "method": {"name": "r²SCAN, with Bader's analysis of the density", "program": "our DFT code", "known_error": "In our tests on over 100 crystals, our DFT code's and VASP's mean charges of an element differed by 0.01 e in the median, and by about 0.3 e at most, in perchlorates, where our DFT code's match a calculation with all the electrons."}, "notes": ["Sites are numbered by element in the order of the structure's list, and are given only where an element's atoms differ by 0.05 e or more.", "A Bader charge is not an oxidation state: in a salt it's usually smaller, and in an alloy it also counts how the atoms share the space.", "Our own script averages the atoms' charges, and gives any maximum of the density on a bond between two like atoms of a non-metal or metalloid to those atoms.", "Electrons between the atoms, as in an electride, count as an atom's unless the density has a maximum there.", "The values leave out spin–orbit coupling."], "values": {"mean_charges_e": {"Mg": 1.63, "Ag": 0.06, "Au": -0.83}, "charges_of_unlike_sites_e": {"Au1": -0.83, "Au2": -0.82, "Au3": -0.94, "Au4": -0.52, "Au5": -0.68, "Au6": -1.17}, "mean_basin_volumes_Å3": {"Mg": 5.7, "Ag": 16.8, "Au": 23.4}}, "structure": {"cell": {"a": 7.711, "b": 4.768, "c": 10.153, "beta": 111.24}, "sites": [["Mg", "2e", 0.0741, 0.25, 0.2245], ["Mg", "2e", 0.2916, 0.25, 0.0173], ["Mg", "2e", 0.6776, 0.25, 0.6201], ["Ag", "2e", 0.8848, 0.25, 0.4284], ["Au", "2e", 0.0852, 0.25, 0.7242], ["Au", "2e", 0.2883, 0.25, 0.5224], ["Au", "2e", 0.4698, 0.25, 0.3194], ["Au", "2e", 0.4989, 0.25, 0.8297], ["Au", "2e", 0.6885, 0.25, 0.1308], ["Au", "2e", 0.8961, 0.25, 0.9259]], "relaxed_in": "r²SCAN", "starting_structure": "a calculated one from the Alexandria database"}, "ground_state": {"method": "r²SCAN", "program": "our DFT code", "energy_above_hull_meV_per_atom": 8, "magnetic_order": "none"}, "run_times": {"this_property": ["Our DFT code, r²SCAN single point with Bader charges (20 atoms, 270 k-points): 34 s on 16 vCPUs (AMD EPYC)."]}}